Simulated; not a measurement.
{"formula": "SrCuV2O7", "space_group": "Pnma", "property": "magnetic ground state among collinear orders", "method": {"name": "r²SCAN+U (U = 3 eV on Cu and 1 eV on V)", "program": "dft", "known_error": "It can choose the wrong order, or give one to a crystal that really has none, and on three antiferromagnets of divalent Cu in our tests, r²SCAN with a U made the strongest coupling 1.3 to 1.9 times the measured one. Its competing phases and elements may have used one too. Put on one zero, their energies agreed within 0.13 meV per atom in nine of ten, but about one magnetic run in fifty ended in another state."}, "notes": ["The moments are spins alone, and a site's is that within a sphere whose radius is about 0.4 of its atom's shortest bond.", "A label such as O4 counts that element's sites, in the structure's order.", "In our tests on ten oxides and oxychlorides of divalent Cu, the gap in r²SCAN with a U missed measured ones by 0.4 eV on average, and was from 1.0 too narrow to 0.4 too wide."], "caution": "Some of these results are doubtful; see the notes after them.", "structure": {"cell": {"a": 14.464, "b": 5.466, "c": 7.415}, "sites": [["Sr", "4c", 0.1996, 0.25, 0.1173], ["Cu", "4c", 0.1365, 0.25, 0.6106], ["V", "4c", 0.3882, 0.25, 0.8568], ["V", "4c", 0.4114, 0.25, 0.3863], ["O", "4c", 0.0248, 0.25, 0.134], ["O", "4c", 0.3698, 0.25, 0.6173], ["O", "4c", 0.4936, 0.25, 0.9277], ["O", "8d", 0.1413, 0.0003, 0.7961], ["O", "8d", 0.1719, 0.499, 0.4343]], "relaxed_in": "r²SCAN+U (U = 3 eV on Cu and 1 eV on V)", "starting_structure": "a measured one from the Crystallography Open Database"}, "values": {"magnetic_order": "ferromagnetic", "kind_of_order_is_decided_in_this_method": false, "net_moment_μB_per_formula_unit": 1.0, "magnetisation_T": 0.08, "site_moments_μB": {"Cu": 0.72, "O4": 0.05, "O5": 0.05}, "list_of_orders": [{"order": "parallel spins", "energy_meV_per_magnetic_atom": 0}, {"order": "spins opposed in none of the Cu–Cu pairs at 5.07 Å and half at 5.66 Å", "energy_meV_per_magnetic_atom": 0.0}, {"order": "spins opposed in none of the Cu–Cu pairs at 5.07 Å and all at 5.66 Å", "energy_meV_per_magnetic_atom": 0.1}, {"order": "spins opposed in all of the Cu–Cu pairs at 5.07 Å and half at 5.66 Å", "energy_meV_per_magnetic_atom": 0.1}]}, "ground_state": {"method": "r²SCAN+U", "program": "dft", "energy_above_hull_meV_per_atom": 8}, "notes_on_the_results": {"notes": ["By their coarse meshes of k-points, the list's energies can be several meV off.", "The lowest orders that were compared lie within 1 meV per magnetic atom of each other, so in this method the crystal would order only below about 10 K, if at all, unless other pairs of spins couple more strongly.", "The magnetic order is undecided, since the lowest states are too close to rank with confidence. One of them has opposed spins and no net moment, and the values are for another.", "This is the lowest state found from ten collinear starts. The list's distances and energies, per Cu, are from rougher runs with fewer k-points, on the structure relaxed from parallel spins. In the rougher runs, an opposed order at +0.8 meV per Cu has a gap in r²SCAN+U that is 0.19 eV wider than parallel spins'. The list leaves out further states, from +0.1 up.", "The electrons with a U may settle in several states, and this is the lowest that a search found in this cell."]}}